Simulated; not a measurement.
{"material": "amorphous Ge₃₇As₂₄Sb₈Te₃₁", "family": "selector and phase-change alloys", "design": {"base": "Ge", "second": "Sb", "second_percent": 8, "third": "Te", "third_percent": 31, "fourth": "As", "fourth_percent": 24}, "nominal_atomic_percent": {"As": 24.0, "Ge": 37.0, "Sb": 8.0, "Te": 31.0}, "method": "A learned potential (a NEP) cooled 6 melts of about 100 atoms (starting temperature 1200 K) at 0.7 K/ps, under 0.3 GPa, and another, PET-MAD, annealed them. r²SCAN+rVV10 then relaxed each glass's atoms and volume at 0 K. The melts were cooled under a load, which was chosen to bring six trial glasses near their measured densities. So fast a quench leaves more disorder than a real glass has, and the composition may really crystallise or unmix. The cells were relaxed in r²SCAN+rVV10 at one k-point, without spin, first by VASP and then more tightly by our DFT code, which moved a cell's atoms by up to 0.38 Å. The density, the neighbours, the spectrum and HSE06's levels are our DFT code's, of the cells as it left them. The moduli, the formation energy and any dielectric constant are VASP's, of the cells as VASP had left them. A cell counts as relaxed if no force is over 0.15 eV/Å. A learned potential proposes how the ions follow a strain or a field, and directions in which it slides are pinned. That can leave one cell's modulus a fifth too high. The moduli are Voigt's averages, an upper bound. Neighbours are counted within 0.4 Å of the sum of their covalent radii but not across four-membered rings, and their means are over the atoms. The mean bond length averages each kind of bond's median. The formation energy is from the elements' crystals and molecules, whose runs had their own cutoff and k-meshes, with no correction. The electrons' responses are plain r²SCAN's. The spectrum is our DFT code's, of independent electrons on a 2×2×2 mesh, with the empty bands raised by HSE06's shift. Tauc's line is fitted where α is 100,000 to 400,000 per cm. The index is at 1550 nm, from that spectrum alone. The index leaves out the defects' absorption, below the Tauc gap or under 0.25 eV in r²SCAN. A nearly gapless cell's index can be a fifth from the others'. The gap between a cell's HSE06 levels is left out where its gap at Γ in r²SCAN+rVV10 is under 0.25 eV, as such a cell may have a lower state with spin. In plain r²SCAN the mean gap of the cells whose HSE06 gaps are given is 0.42 eV at Γ, but 0.26 eV on the spectrum's mesh, so a gap at Γ can overstate a cell's band gap.", "check_against_measurements": {"summary": "Against measurements on chalcogenide films and glasses, this method's mean error, and its root-mean-square error in a change, were: density 3% low and 4% (32 cases, and 1 with no value); Young's modulus 14% low and 20% (32 cases); index 7% high and 11% (18 cases); dielectric constant κ 4% high and 24% (8 cases, and 2 with no value); Tauc gap 22% low and 29% (27 cases). Over amorphous materials of all sorts, they were 1% high and 2% for 50 bond lengths, and 1% high and 13% for 53 coordination numbers. Between like materials the Tauc gap did no better than predicting no change. There were too few cases to judge dielectric constant κ. No formation energy or thermal conductivity was compared. The check didn't have our DFT code's relaxation, spectra and levels, so the errors with those are untested.", "properties": {"density": {"bar": "met", "least_change_taken_as_resolved": "10%"}, "Young's modulus": {"bar": "missed, with an error in a change of 20%, against a bar of 13% and 44% for predicting no change", "least_change_taken_as_resolved": "22%"}, "refractive index": {"bar": "missed, with an error in a change of 11%, against a bar of 3.5% and 22% for predicting no change", "least_change_taken_as_resolved": "13%"}, "mean bond length": {"bar": "missed, with an error in a change of 2.7% among films, against a bar of 2% and 22% for predicting no change", "least_change_taken_as_resolved": "4%"}, "mean coordination number": {"bar": "missed, with an error in a change of 13% (15% among films), against a bar of 10% and 69% for predicting no change", "least_change_taken_as_resolved": "17%"}}, "failed": {"Tauc gap, between like materials": "an error in a change of 29%, against a bar of 9% and 24% for predicting no change"}}, "density_g_per_cm3": {"mean": 5.399, "standard_error": 0.029, "cells": 6}, "youngs_modulus_gpa": null, "refractive_index": {"mean": 4.758, "standard_error": 0.092, "cells": 6}, "static_dielectric_constant": {"mean": 26.42, "standard_error": 6.228, "cells": 2}, "tauc_gap_ev": {"mean": 0.452, "standard_error": 0.067, "cells": 6}, "mean_coordination": {"mean": 3.117, "standard_error": 0.016, "cells": 6}, "mean_bond_length_angstrom": {"mean": 2.617, "standard_error": 0.004, "cells": 6}, "formation_energy_ev_per_atom": {"mean": 0.086, "standard_error": 0.003, "cells": 6}, "reuss_lower_bound_on_youngs_modulus_gpa": null, "neighbours": {"As": {"As": {"number": 0.903, "median_distance_angstrom": 2.478}, "Ge": {"number": 1.681, "median_distance_angstrom": 2.486}, "Sb": {"number": 0.333, "median_distance_angstrom": 2.692}, "Te": {"number": 0.181, "median_distance_angstrom": 2.65}}, "Ge": {"As": {"number": 1.09, "median_distance_angstrom": 2.486}, "Ge": {"number": 0.901, "median_distance_angstrom": 2.524}, "Sb": {"number": 0.158, "median_distance_angstrom": 2.717}, "Te": {"number": 1.586, "median_distance_angstrom": 2.684}}, "Sb": {"As": {"number": 1.0, "median_distance_angstrom": 2.692}, "Ge": {"number": 0.729, "median_distance_angstrom": 2.717}, "Sb": {"number": 0.333, "median_distance_angstrom": 2.919}, "Te": {"number": 1.167, "median_distance_angstrom": 2.878}}, "Te": {"As": {"number": 0.14, "median_distance_angstrom": 2.65}, "Ge": {"number": 1.892, "median_distance_angstrom": 2.684}, "Sb": {"number": 0.301, "median_distance_angstrom": 2.878}, "Te": {"number": 0.032, "median_distance_angstrom": 2.936}}}, "spectrum": {"note": "Near and below the gap it includes the defect states that so fast a quench leaves. There one cell's transition can dominate, and so coarse a mesh can exaggerate it. Points that those lowest transitions dominate are left out.", "photon_energy_ev": [1.0, 1.5, 2.0, 2.5, 3.0, 3.5], "epsilon_2": [9.129, 12.389, 15.382, 16.798, 17.25, 16.749]}, "each_cells_hse06_gap_between_levels_at_gamma_ev": [0.897, 0.57, 0.603, 0.604, 0.515, null], "hse06_shift_of_the_spectrum_ev": 0.254, "each_cells_refractive_index": [4.39, 4.971, 4.945, 4.609, 4.779, 4.865], "notes_on_the_results": {"why_null": "Values of youngs_modulus_gpa and reuss_lower_bound_on_youngs_modulus_gpa that aren't known to be sound are left out.", "remarks": ["Cell 2 gave no response to a field. As VASP had left it, its gap in r²SCAN is under 0.25 eV, which is too narrow for a finite field.", "Cell 4 gave no response to a field. The electrons didn't reach self-consistency.", "HSE06's highest filled and lowest empty levels at Γ may be a defect's.", "HSE06's shift is how much further apart it puts the six levels on each side of the gap, on average, than r²SCAN does.", "Tauc's line is fitted to the cells' mean r²SCAN spectrum of independent electrons, raised by HSE06's shift, where α is 100,000 to 400,000 cm⁻¹.", "The cells that have a spectrum have a mean density of 5.399 g/cm³.", "These cells' mean spectrum absorbs at the index's wavelength (α is about 60,000 cm⁻¹), so that figure is the real part."]}, "run_times": ["melt and quench on a learned NEP in LAMMPS, and an anneal on PET-MAD-S 1.6, 6 runs (100 atoms): 1,301 to 1,464 s each on 4 vCPUs (AMD EPYC).", "r²SCAN+rVV10 relaxation in our DFT code, 6 runs (100 atoms): 59 to 197 s each on 8 vCPUs (AMD EPYC, Intel Xeon).", "r²SCAN optical spectrum and HSE06 levels in our DFT code, 6 runs (100 atoms): 98 to 547 s each on 16 vCPUs (AMD EPYC, Intel Xeon)."]}